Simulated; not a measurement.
{"formula": "Ag4ZnAl3", "space_group": "I4/mmm", "property": "orbital make-up of the electronic states", "method": {"name": "r²SCAN, with Löwdin's projections of the states", "program": "our DFT code", "known_error": "In our tests on 61 crystals, our DFT code and VASP agreed within 0.05 eV on a centre and 1 point on a share nine times in ten, but another choice of orbitals often changes a share by 10 to 60% of itself, and typically moves a centre by 0.1 eV, or by 0.3 for an early metal's d and 0.7 for a metal's p."}, "notes": ["Our DFT code projects the states on free atoms' orbitals, made orthogonal by Löwdin's method, and our own script averages over energy, so counts and shares are approximate.", "A shell's centre is the mean energy of the middle 80% of its filled states, over all its element's atoms, and its marks are the means around their 10% and 90% points. Its count includes its share of the bonds, so a formally empty shell has one too.", "In our tests against measurement (in arXiv:1505.05245 and arXiv:2007.11150), r²SCAN put the d states of Zn and Cd 1.6 to 3.2 eV too high.", "Energies are from the Fermi level, and states are counted down to −12 eV, or −17 for Zn 3d and Al 3p. A shell may have gaps between its marks, so its centre is a mean and needn't be a level. Weight in a distant band can pull a mark far out, and the centre too.", "Densities of states are of both spins, and are converged to about 5%, except beside narrow peaks and in dips. Those at the Fermi level are averaged over about 0.1 eV, so beside a steep edge they take in its tail."], "caution": "Some of these results are doubtful; see the notes after them.", "values": {"filled_shells": {"Ag 4d": {"electrons_per_atom": 9.8, "centre_eV": -5.91, "lower_mark_eV": -7.2, "upper_mark_eV": -4.6}, "Zn 3d": {"electrons_per_atom": 10.0, "centre_eV": -8.08, "lower_mark_eV": -8.3, "upper_mark_eV": -7.3}, "Al 3p": {"electrons_per_atom": 2.7, "centre_eV": -4.0, "lower_mark_eV": -8.0, "upper_mark_eV": -0.8}}, "states_at_the_fermi_level_per_eV_per_atom": 0.29, "mean_states_per_eV_per_atom_in_ranges_from_the_fermi_level": {"−1.5 to 0 eV": 0.26, "−0.3 to 0 eV": 0.27, "0 to 0.3 eV": 0.31, "0 to 1.5 eV": 0.32}, "shares_at_the_fermi_level_percent": {"Al 3p": 42, "Ag 4d": 12, "the rest": 46}, "states_at_the_fermi_level_per_eV_per_atom_of_its_element": {"Ag 4d": 0.067, "Zn 3d": 0.008, "Al 3p": 0.32}}, "structure": {"cell": {"a": 4.05, "c": 15.737}, "sites": [["Ag", "8g", 0, 0.5, 0.1248], ["Zn", "2a", 0, 0, 0], ["Al", "2b", 0, 0, 0.5], ["Al", "4e", 0, 0, 0.2497]], "relaxed_in": "r²SCAN", "starting_structure": "a calculated one from the Alexandria database"}, "ground_state": {"method": "r²SCAN", "program": "our DFT code", "energy_above_hull_meV_per_atom": 57, "magnetic_order": "none"}, "notes_on_the_results": {"notes": ["Within 1.5 eV of the Fermi level the density of states, per eV and atom and averaged over about 0.1 eV, is highest (0.33) at +0.50 eV. Within 1.5 eV of the Fermi level it is lowest (0.24) at −0.55 eV.", "The rest of the states lies in shells that aren't named, such as most elements' outer s, or in no orbital, as between the atoms. At the Fermi level it is so large that the named shells are a poor description. Most metals' empty p shells aren't projected on, so their neighbours' counts and shares take in part of that weight.", "The remaining notes are on the crystal's structure and ground state.", "The crystal's relaxation began in space group C2/m with 8 atoms in the primitive cell, and ended within 0.03 Å of the higher symmetry of space group I4/mmm."]}, "run_times": {"this_property": ["Our DFT code, r²SCAN single point with density of states (8 atoms, 405 k-points, 2,601-point k-mesh for the density of states): 28 s on 16 vCPUs (AMD EPYC)."]}}